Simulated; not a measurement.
{"formula": "Ba5Sn2As", "space_group": "I4/mcm", "property": "Mössbauer parameters", "of": {"nucleus": "119Sn"}, "method": {"name": "r²SCAN", "program": "dft", "known_error": "In our tests its isomer shifts missed 27 measured ones by 0.12 mm/s on average, and its splittings were typically a quarter off, and too large for tin(II)."}, "notes": ["The parameters are for atoms at rest. Velocities are for the γ ray of 23.87 keV. The splitting has the sign of eQVzz, for the excited level's tabulated quadrupole moment Q of −132 mb (Stone, IAEA, INDC(NDS)-0833, 2021).", "The hyperfine field rests on the calculated magnetic order, leaves out its orbital and dipolar parts, and isn't given as a value. At Sb in Pd₂MnSb it was 15% too large (Phys. Rev. C 13, OSTI 7362589).", "The isomer shift is against CaSnO₃ or SnO₂, from the density at the nucleus by a straight line that is fitted to the measured shifts of 27 sites. How well it ranks similar crystals hasn't been tested.", "Spin–orbit coupling is left out, which can move the gradients at and beside Sn. In our tests it moved some heavy elements' by next to nothing, and Bi's in Bi₂Se₃ by over half.", "The gradients are those of the magnetic state, whose order, uneven filling of the orbitals or slight distortion can give a site a gradient or an asymmetry that the structure's symmetry forbids."], "caution": "The crystal's structure or ground state is in some doubt; see the notes after the results.", "structure": {"cell": {"a": 8.994, "c": 16.233}, "sites": [["Ba", "4c", 0, 0, 0], ["Ba", "16l", 0.1754, 0.6754, 0.1488], ["Sn", "8h", 0.3842, 0.8842, 0], ["As", "4a", 0, 0, 0.25]], "relaxed_in": "r²SCAN", "starting_structure": "a guess, made by putting other elements into a known structure and scaling its cell"}, "values": {"sites": {"Sn": {"isomer_shift_mm_per_s": 1.93, "quadrupole_splitting_mm_per_s": -1.6, "Vzz_1e21_V_per_m2": 19.1, "asymmetry": 0.29, "Vzz_axis": "at right angles to c (towards a neighbouring Sn)", "contact_hyperfine_field_T": null}}}, "ground_state": {"method": "r²SCAN", "program": "dft", "energy_above_hull_meV_per_atom": 77, "magnetic_order": "ferromagnetic", "kind_of_order_is_decided_in_this_method": false}, "notes_on_the_results": {"notes": ["At Sn the calculation gives a contact hyperfine field of +7.1 T, counted as positive along the crystal's net spin moment.", "By Löwdin's projections, Sn's valence shell holds 1.36 s and 3.12 p electrons, of which the p orbital along the axis of Vzz holds 0.83 electrons, and the two across it 1.14 each on average. These counts move charge from anions to cations, so they compare only between sites with like neighbours, and to about 0.03 electron. In our tests such counts followed large changes of a gradient, but not always those of about 10%. In a few test crystals an s electron was worth about +3.6 mm/s of shift, and a p electron −0.4.", "The remaining notes are on the crystal's structure and ground state.", "The magnetic order is undecided, since a rougher run with opposed spins, which are slight within the atomic spheres, ended near or below parallel spins and wasn't followed up. DFT often gives a metal weak moments that the real one lacks, so this one's may not be real."]}, "run_times": {"this_property": ["r²SCAN single point with electric field gradients, 2 runs (16 atoms, spin-polarised): 35 s (147 k-points) and 50 s (288 k-points) on 16 vCPUs (AMD EPYC).", "r²SCAN single point (16 atoms, 147 k-points, spin-polarised): 60 s on 16 vCPUs (Intel Xeon).", "Together these used 39 vCPU-minutes."]}}